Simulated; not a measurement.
{"formula": "SrCrF6", "space_group": "R-3", "property": "magnetic ground state among collinear orders", "method": {"name": "r²SCAN+U (U = 1 eV on Cr)", "program": "dft", "known_error": "On oxides and halides with a U in our tests, it told rightly whether a magnet has a net moment or is an antiferromagnet in 158 of 184, missed measured ordered moments by 0.3 μB on average, and gave an order to 10 of 11 that really have none. Its competing phases and elements may have used any of our builds. Put on one zero, their energies agreed within 0.13 meV per atom in nine of ten, but about one magnetic run in fifty ended in another state."}, "notes": ["The moments are spins alone, and a site's is that within a sphere whose radius is about 0.4 of its atom's shortest bond.", "In our tests on five chlorides and bromides, the gap in r²SCAN with a U was up to 1.5 eV too narrow. We have tested no fluoride, whose gap may be several eV too narrow."], "caution": "Some of these results are doubtful; see the notes after them.", "values": {"magnetic_order": "ferromagnetic", "kind_of_order_is_decided_in_this_method": false, "net_moment_μB_per_formula_unit": 2.0, "magnetisation_T": 0.2, "site_moments_μB": {"Cr": 1.63}, "list_of_orders": [{"order": "parallel spins", "energy_meV_per_magnetic_atom": 0}, {"order": "spins opposed in none of the Cr–Cr pairs at 5.29 Å and all at 5.79 Å", "energy_meV_per_magnetic_atom": 0.3}, {"order": "spins opposed in 2/3 of the Cr–Cr pairs at 5.29 Å and 1/3 at 5.79 Å", "energy_meV_per_magnetic_atom": 0.3}, {"order": "spins opposed in 2/3 of the Cr–Cr pairs at 5.29 Å and 2/3 at 5.79 Å", "energy_meV_per_magnetic_atom": 0.5}]}, "structure": {"cell": {"a": 5.291, "c": 14.748}, "sites": [["Sr", "3a", 0, 0, 0], ["Cr", "3b", 0, 0, 0.5], ["F", "18f", -0.0228, 0.2683, 0.5722]], "relaxed_in": "r²SCAN+U (U = 1 eV on Cr)", "starting_structure": "a guess, made by putting other elements into another crystal's structure, and relaxing or resizing it with learned potentials"}, "ground_state": {"method": "r²SCAN+U", "program": "dft", "energy_above_hull_meV_per_atom": 31}, "notes_on_the_results": {"notes": ["By their coarse meshes of k-points, the list's energies can be several meV off.", "The lowest orders that were compared lie within 1 meV per magnetic atom of each other, so in this method the crystal would order only below about 10 K, if at all, unless other pairs of spins couple more strongly.", "The crystal lies 31 meV per atom above another structure of this formula, one from the Materials Project in space group C2/m.", "The magnetic order is undecided, since the lowest states are too close to rank with confidence. One of them has opposed spins and no net moment, and the values are for another.", "This is the lowest state found from five collinear starts. The list's distances and energies, per Cr, are from rougher runs with fewer k-points, on the structure relaxed from parallel spins. With the full k-points, and relaxed only where that promised a gain, the best other state lies 0.3 meV per Cr higher. The gap depends on the order: in r²SCAN+U and on the same k-points, another state, with opposed spins and no net moment, has a gap that is 0.09 eV wider. The list leaves out the state without moments, which lies at +2092.", "The electrons with a U may settle in several states, and this is the lowest that a search found in this cell."]}}